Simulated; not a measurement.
{"formula": "NiPt(CN)6", "space_group": "Fm-3m", "property": "lattice thermal conductivity", "of": {"temperature_K": 600}, "method": {"name": "the phonons' Boltzmann equation with three-phonon, four-phonon and isotope scattering but none by spins, and wave-like tunnelling between branches, on forces from r²SCAN", "program": "The DFT code, phono3py 4.13 and FourPhonon 1.3, with our own scripts for the force constants", "known_error": "In our tests near 300 K, some in PBEsol, crystals that were too anharmonic for this method or had imaginary modes came out at 0.3 to 4 times the measured value."}, "notes": ["The crystal is taken as perfectly ordered, and any mixing of its elements on one kind of site, as in a solid solution, would usually lower the conductivity, and greatly if their masses differ widely.", "Wavevectors q are in the reciprocal axes of the conventional cell.", "The values leave out spin–orbit coupling.", "The remaining notes are on the crystal's structure and ground state.", "r²SCAN can choose the wrong magnetic order, or give one to a crystal that really has none."], "caution": "Some of these results are doubtful; see the notes after them.", "values": {"conductivity_W_per_m_K": null}, "structure": {"cell": {"a": 10.404}, "sites": [["Ni", "4a", 0, 0, 0], ["Pt", "4b", 0.5, 0.5, 0.5], ["C", "24e", 0.3068, 0, 0], ["N", "24e", 0.1963, 0, 0]], "relaxed_in": "r²SCAN", "starting_structure": "a calculated one from the Materials Cloud three-dimensional crystals database, as copied in the data set Massive Atomic Diversity"}, "ground_state": {"method": "r²SCAN", "program": "dft", "energy_above_hull_meV_per_atom": 349, "magnetic_order": "antiferromagnetic"}, "notes_on_the_results": {"notes": ["The conductivity isn't settled, since the calculation gives its phonons a mean width of 19.8% of their frequencies, counting none as over 100%, which is too wide for the method, whose limit is 8%. That width may be the method's error, since the crystal has stiff bonds, with phonons up to 2324 cm⁻¹, and where such bonds swing, as in a molecular ion, this method can overstate four-phonon scattering. Without four-phonon scattering, whose calculated rates are unsure once they are so high, the mean width would be 2.1%. The fitted force constants give no imaginary phonon.", "The solution itself came to 1.67 W/(m K), as a mean over directions. That and the figures below may be far off, and count as no values. In our tests, crystals that were too anharmonic mostly came out at 0.4 to 0.9 times their measured conductivities, but CuI at 4 times. The force constants were fitted to the forces in 22 randomly displaced supercells, with Born charges found by perturbation theory with PBEsol+U, on the crystal as relaxed in that, with a U of 6.2 eV on Ni.", "The forces are those of the antiferromagnetic state that was calculated, at 0 K. Its spins then have less symmetry than the crystal, so the fit averages the force constants over their domains, and misses the harmonic forces by 1.6%. Heat that the spins carry is left out, and so is their scattering of phonons. That scattering would lower the lattice's part, above all where the spins are disordered. In our test at 300 K, MnF₂, MnO and MnTe, and NiO and Fe₂O₃ with a U, came out at 0.7 to 1.4 times their measured conductivities, but Cr₂O₃ at 3.4 times.", "The heat capacity is 1.70 MJ/(m³ K). In displacements as large as classical thermal motion's, the cubic forces are 19% of the harmonic ones. The strongest bonds set that figure, which says little of a loosely held atom. Over all the modes, most of which carry little heat, the phonons' widths are on average 19.8% of their frequencies, and would be 2.1% without four-phonon scattering. Four-phonon collisions make 63% of the scattering of those that carry the heat.", "Half of the heat is carried by phonons below 59 cm⁻¹, and nine tenths below 162, in a spectrum that reaches 2324 and whose widest gap runs from 557 to 2289. Half is carried by free paths of over 4.6 nm, in modes that hold 1.9% of the heat capacity. Half is carried by phonons that are faster than 3.7 km/s, and half by those that live longer than 1.3 ps. These medians follow whichever modes still carry the heat, so more scattering can raise them.", "By frequency, 33% of the heat is carried below 50 cm⁻¹, and from there, in steps of 25 cm⁻¹, the shares are 30, 15, 7, 3, 4, 3 and 1%, with 4% above 225. By branch, counted from the lowest at each wavevector, the first 6 carry 25, 27, 19, 8, 3 and 4%, and the other 36 together 13%.", "These are the 8 modes with the largest shares of the heat on this mesh of 729 wavevectors, each with its number of equivalent wavevectors, its frequency, speed and lifetime, and their joint share: branch 3 at q = (1/9, 1/9, 1/9), ×8, 33 cm⁻¹, 5.3 km/s, 7.5 ps, 5.4%; branch 2 at q = (1/3, 1/9, 1/9), ×24, 34 cm⁻¹, 4.6 km/s, 4.2 ps, 5.0%; branch 2 at q = (4/9, 2/9, 0), ×24, 56 cm⁻¹, 5.5 km/s, 2.6 ps, 3.8%; branch 3 at q = (2/9, 0, 0), ×6, 52 cm⁻¹, 6.8 km/s, 3.5 ps, 3.0%; branch 1 at q = (1/3, 1/3, 1/9), ×24, 37 cm⁻¹, 4.8 km/s, 2.4 ps, 2.8%; branch 1 at q = (1/3, 1/9, 1/9), ×24, 31 cm⁻¹, 3.8 km/s, 3.2 ps, 2.6%; branch 3 at q = (2/9, 2/9, 0), ×12, 58 cm⁻¹, 5.4 km/s, 3.0 ps, 2.6%; branch 1 at q = (5/9, 1/3, 1/9), ×48, 44 cm⁻¹, 4.1 km/s, 1.5 ps, 2.4%. The modes nearest Γ also stand for the longer waves that the mesh misses, so their shares, and those of the lowest frequencies, depend on the mesh. The four-phonon rates are sampled at random, so the lifetime and share of a mode that is scattered mostly that way can be far off.", "It would be the same with one isotope of each element, and the same by relaxation times. Tunnelling between modes gives 33% of it, or 0.56 W/(m K), which is left out of the shares of the heat above. Our own correction for the longest sound waves, which phono3py's mesh samples poorly, gives 6% of the conductivity. In grains of 100 nm, whose walls scatter every phonon, it is 1.56 W/(m K), or 93% as much. That includes 0.56 W/(m K) of tunnelling, which was calculated again with the walls' scattering added to the modes' widths. Of the heat in those grains, tunnelling aside, half is carried below 64 cm⁻¹ and nine tenths below 169, and the lowest three branches carry 68%. Tunnelling isn't calculated again for the mean value with one isotope of each element, but is held at 0.56 W/(m K). No value is given without four-phonon scattering, since it came out over three times as high or unphysical, as can happen where a mode has almost no three-phonon decay on the mesh.", "By the fitted force constants, the lowest optical mode at Γ is 68 cm⁻¹, with 67% of its kinetic energy on N and 33% on C; and the lowest mode of the waves that double the cell, at X, is 47 cm⁻¹, moving the atoms mostly across the wavevector, with 52% of its kinetic energy on Pt, 18% on N, 15% on C and 15% on Ni. A mode can be low because its atoms are heavy, so these shares needn't show which atom is held most loosely.", "At 600 K its phonons are strongly damped. Heat then also shifts their frequencies, which is left out, and can change the value by a third or more. The widths and the four-phonon share may be too high, and the conductivity too low, since the crystal has stiff bonds, with phonons up to 2324 cm⁻¹, and where such bonds swing, as in a molecular ion, this method can overstate four-phonon scattering.", "A separate calculation of its harmonic spectrum, by frozen waves, found no imaginary mode at its own wavevectors.", "The remaining notes are on the crystal's structure and ground state.", "The spins lie 7.4 Å or more apart and hardly couple, so they would be paramagnetic at all but the lowest temperatures.", "Without a U, the gap in r²SCAN of a compound with moments on an open d shell can be several times too narrow."]}, "run_times": {"this_property": ["Drawing of randomly displaced supercells: 1 s on 4 vCPUs (AMD EPYC).", "r²SCAN single point, 26 runs (spin-polarised): from 9 s (84 atoms, 2 k-points) to 54 s (140 atoms, 4 k-points) on 16 vCPUs (AMD EPYC), summing to 10 min.", "PBEsol+U single point (28 atoms, 25 k-points, spin-polarised): 14 s on 4 vCPUs (AMD EPYC).", "PBEsol+U single point (28 atoms, 64 k-points, spin-polarised): 8 s on 16 vCPUs (AMD EPYC).", "PBEsol+U relaxation (28 atoms, 25 k-points, spin-polarised, 5 steps): 9 s on 16 vCPUs (AMD EPYC).", "PBEsol+U single point with band energies, 3 runs (28 atoms, 64 k-points, spin-polarised): from 10 s (bands at 7 k-points) to 20 s (bands at 35 k-points) on 16 vCPUs (AMD EPYC), summing to 49 s.", "PBEsol+U DFPT permittivity and Born charges with their ground state (28 atoms, 25 k-points, further k-points of its own for the field's response, spin-polarised): 31 s on 16 vCPUs (AMD EPYC).", "phono3py and FourPhonon, phonon Boltzmann transport with three-phonon scattering and randomly sampled four-phonon processes, after a fit of force constants to given forces (14 atoms, 729 three-phonon q-points): 1.7 min on 16 vCPUs (AMD EPYC).", "Together these used 3.6 vCPU-hours."]}}